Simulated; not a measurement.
{"formula": "AgCuIn2S4", "space_group": "I-42m", "property": "self-trapping of a carrier as a small polaron", "of": {"carrier": "hole"}, "method": {"name": "r²SCAN supercell at one k-point, searched from several distortions in PBEsol, with the carrier's self-interaction avoided by taking its energy from an orbital of the distorted, neutral cell and its forces from a run with a twentieth of it", "program": "VASP 6.6.1, with our DFT code for the permittivities", "known_error": "In 34 cases in oxides and halides, of which only three were free holes, it agreed with measurement on whether a carrier traps itself."}, "notes": ["A starting distortion around a single atom was calculated for Cu and S, and for no other element.", "The remaining notes are on the crystal's structure and ground state.", "r²SCAN puts Cu's and Ag's filled d levels too high, so such a compound's gap is typically 0.6 to 1.1 eV too narrow, and can close."], "values": {"trapping_energy_eV": 0.0}, "structure": {"cell": {"a": 5.681, "c": 11.296}, "sites": [["Ag", "2a", 0, 0, 0], ["Cu", "2b", 0, 0, 0.5], ["In", "4d", 0, 0.5, 0.25], ["S", "8i", 0.2316, 0.2316, 0.3803]], "relaxed_in": "r²SCAN", "starting_structure": "a calculated one from the Alexandria database"}, "ground_state": {"method": "r²SCAN", "program": "our DFT code", "energy_above_hull_meV_per_atom": 6, "magnetic_order": "none"}, "notes_on_the_results": {"notes": ["The supercell has 48 atoms, and its images lie 10.6 Å apart. In that cell, at one mean-value k-point, away from Γ, VASP relaxed five starting distortions with PBEsol, in which none bound the hole, and then the likeliest of them with r²SCAN. In r²SCAN, at that k-point, the undistorted cell's highest filled orbital is 52% on Cu, 34% on S and 12% on Ag, counting only what lies within spheres about the atoms.", "No self-trapped hole was found. From the likeliest starting structure it spread too far to count as localised in both functionals, even when the forces that it exerts on the atoms were artificially increased. So the trapping energy is given as 0. A large polaron, wider than the cell, isn't ruled out."]}, "run_times": {"this_property": ["Our DFT code, r²SCAN single point (8 atoms, 75 k-points): 7 s on 4 vCPUs (AMD EPYC).", "Our DFT code, r²SCAN DFPT permittivity and Born charges with their ground state (8 atoms, 75 k-points): 9.4 min on 4 vCPUs (AMD EPYC).", "Our DFT code, r²SCAN DFPT Γ-point phonons with their ground state (8 atoms, 75 k-points): 7.6 min on 16 vCPUs (AMD EPYC)."]}}